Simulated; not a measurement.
{"material": "amorphous B₅₄Si₄₆ oxynitride with 25% N", "nominal_atomic_percent": {"B": 21.28, "N": 15.15, "O": 45.45, "Si": 18.13}, "how_its_cells_were_made": "The learned potential PET-MAD-S 1.6 cooled 6 melts of about 99 atoms (starting temperature 3500 to 4400 K) at 96 to 120 K/ps, with its pressure corrected to DFT's, to 45% of their starting temperature, and then to 300 K in a few ps. VASP, in r²SCAN+rVV10 without spin, then relaxed each glass's atoms and volume at 0 K. Springs kept the hot anions from pairing. So fast a quench leaves more disorder than a real glass has, and the composition may really crystallise or unmix.", "caution": "Some of these results are doubtful; see the notes after them.", "cell": "Number 4 of 6. One cell's values scatter about the glass's.", "atoms_in_the_cell": {"B": 21, "N": 15, "O": 45, "Si": 18}, "structure": {"method": "A learned potential's quench, last relaxed in r²SCAN+rVV10 by our DFT code.", "cubic_cell_side_angstrom": 10.749, "positions_angstrom": {"B": [[4.99, 4.21, 5.48], [7.25, 7.0, 8.69], [9.14, 3.1, 6.41], [1.6, 2.97, 3.41], [5.89, 3.51, 7.75], [6.6, 8.66, 5.42], [6.89, 6.35, 4.42], [3.14, 4.3, 9.12], [3.62, 7.32, 2.42], [5.41, 2.52, 3.57], [0.61, 10.66, 6.14], [5.34, 9.99, 7.33], [3.7, 8.16, 0.14], [7.42, 10.4, 1.29], [6.47, 6.42, 1.94], [2.51, 9.44, 2.09], [0.46, 8.32, 2.86], [3.09, 10.39, 6.29], [8.06, 4.83, 7.75], [0.17, 2.33, 1.55], [1.07, 0.29, 9.35]], "N": [[3.36, 8.43, 1.5], [3.51, 6.83, 10.34], [9.27, 3.0, 4.97], [0.36, 2.29, 2.98], [10.06, 8.44, 3.67], [3.9, 10.13, 7.46], [2.77, 2.87, 9.3], [2.26, 8.04, 8.25], [5.88, 6.16, 0.85], [1.77, 9.8, 6.18], [0.58, 7.21, 6.06], [0.27, 1.35, 9.03], [4.46, 4.45, 9.72], [1.99, 10.26, 9.75], [6.16, 7.27, 5.29]], "O": [[7.06, 6.71, 3.07], [2.73, 2.3, 3.68], [8.04, 9.58, 2.2], [3.58, 0.46, 5.32], [1.12, 9.19, 2.11], [9.23, 5.15, 0.23], [9.7, 2.56, 0.97], [0.53, 1.04, 5.33], [5.0, 1.22, 3.34], [5.36, 2.38, 8.35], [8.13, 6.12, 8.12], [0.68, 6.6, 9.93], [0.34, 3.98, 9.66], [7.32, 3.3, 0.39], [3.33, 7.55, 5.94], [9.81, 5.7, 4.31], [2.41, 5.25, 8.51], [5.03, 1.96, 0.24], [5.29, 3.06, 4.81], [9.23, 0.39, 3.88], [7.13, 0.95, 1.59], [5.97, 6.66, 9.01], [9.05, 4.36, 6.92], [1.0, 6.98, 3.22], [7.09, 9.87, 0.08], [5.89, 9.55, 6.15], [3.17, 6.03, 2.22], [6.12, 10.27, 8.4], [0.83, 5.1, 1.27], [4.23, 7.63, 3.58], [8.62, 0.04, 8.95], [5.95, 3.15, 2.51], [1.63, 4.34, 3.57], [9.07, 2.01, 7.22], [8.55, 4.21, 2.6], [7.75, 9.08, 4.8], [10.33, 10.44, 7.02], [7.75, 8.26, 8.85], [7.1, 3.94, 8.16], [4.44, 5.31, 4.85], [1.25, 2.23, 0.7], [4.2, 9.1, 10.02], [5.2, 4.24, 6.81], [7.4, 5.15, 4.81], [2.9, 10.52, 2.78]], "Si": [[1.68, 5.57, 2.54], [9.7, 0.79, 8.04], [5.02, 6.0, 10.17], [3.49, 0.87, 3.79], [2.19, 6.7, 9.25], [10.59, 7.05, 4.66], [3.11, 9.43, 8.83], [8.78, 4.47, 4.17], [1.86, 8.08, 6.58], [8.69, 3.84, 1.04], [7.39, 9.78, 9.25], [4.47, 2.73, 9.68], [6.32, 2.28, 1.16], [8.76, 9.6, 3.65], [1.18, 2.61, 9.84], [10.16, 1.65, 4.28], [0.06, 5.27, 10.59], [4.47, 6.93, 5.04]]}}, "density": {"method": "The volume that VASP's r²SCAN+rVV10 gave after the learned potential's quench.", "known_error": "It was 4% from the measured density (root mean square) in 45 oxide glasses and dense films.", "g_per_cm3": 2.22}, "thermal_conductivity": {"method": "Calculated by the harmonic theory of Allen and Feldman, in r²SCAN+rVV10 without spin, by our plane-wave PAW DFT code. That relaxed the cell's atoms again at its volume, to 0.003 eV/Å, and found its force constants by perturbation theory, at 500 eV and Γ. They were interpolated to 4×4×4 wavevectors, with the long-ranged forces of the Born charges. A mode's diffusivity sums its couplings to the others by the heat flux, and we gave that sum's delta function a Gaussian's standard deviation of 1.9 meV, which is four spacings of the lower half of the modes. The modes have Bose–Einstein statistics, and the structure is frozen at every temperature. Anharmonicity, the long free paths of sound waves, any electrons' heat and a film's interfaces are left out.", "known_error": "It usually reads low, and it failed its check on films. For about 55 bulk oxide glasses at room temperature, it gave a median 0.8 of the measured value, and 0.65 to 1.1 for eight in ten. About a quarter of those were measured as diffusivities, which we multiplied by our own heat capacities. For 19 oxide and nitride films the median was 0.8 too, but that range was 0.5 to 1.6, and it predicted the changes between one laboratory's films no better than assuming none. In–Zn and In–Ga–Zn oxides read 0.45 to 0.75, and no oxide of Hf or Zr could be checked. Other temperatures are nearly unchecked, and the cold values can be much lower still, as Si₃N₄'s was at 100 K.", "at_300_k_w_per_m_k": 0.852, "along_x_y_and_z_at_300_k_w_per_m_k": [0.853, 0.904, 0.799], "by_temperature_w_per_m_k": {"100 K": 0.399, "150 K": 0.563, "200 K": 0.685, "250 K": 0.779, "300 K": 0.852, "400 K": 0.959, "500 K": 1.03, "600 K": 1.08}}, "dielectric_response": {"method": "Perturbation theory in r²SCAN+rVV10 by our DFT code, on a shifted 2×2×2 mesh, with the ions' part from the harmonic modes at Γ. One soft mode can dominate that part in a cell.", "known_error": "These weren't themselves checked against measurements. In 356 oxide cells both constants were a median 2% above those of a method in VASP, whose static constant erred by about 25% against measured oxides. That one was 1.6 to 1.8 times too high for five of nine films with much La or Zr, and only 0.4 to 0.6 of the four highest measured constants, those of Nb₂O₅, SrTa₂O₆, LaLuO₃ and a bismuth borate.", "electronic_dielectric_constant": 2.53, "static_dielectric_constant": 4.41, "mean_born_charges_e": {"B": 2.16, "N": -1.95, "O": -1.69, "Si": 3.33}}, "notes_on_the_results": {"caution": ["In this cell, as last relaxed in r²SCAN+rVV10 by our DFT code, boron has only two neighbours within 2 Å at 2 of 21 sites. The learned potential's fast quench often leaves such atoms, which a real glass needn't have. In r²SCAN+rVV10, cells with them typically have a harmonic mode at 1,800 to 2,100 cm⁻¹, which cells without them lack."]}, "run_times": ["r²SCAN+rVV10 relaxation, perturbation theory with a field and Allen–Feldman sums in our DFT code (99 atoms): 368 s on 16 vCPUs (AMD EPYC)."]}